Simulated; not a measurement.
{"material": "amorphous Zr₀.₆Hf₀.₄O₁.₂₂N₀.₅₂ on 4H-SiC", "family": "amorphous insulators on GaN and silicon carbide", "design": {"channel": "4H-SiC", "host": "Zr", "guest": "Hf", "share": 0.4, "nitrogen": 0.3}, "what": "one cell of amorphous Zr₀.₆Hf₀.₄O₁.₂₂N₀.₅₂", "formula": "Hf15Zr23N20O46", "method": "Quenched from the melt with the learned potential PET-MAD, which also gave the vibrations, and relaxed with its cell in r²SCAN (our DFT code). The gap with vibrations is from one snapshot, so its difference from the gap at rest is noisy. A gap is at Γ. It passes over one filled level for every 20 anions, and up to as many empty ones that are spread over fewer than ten atoms. The optical permittivity is from r²SCAN in VASP.", "check_against_measurements": {"summary": "Barriers for holes were compared with 18 photoemission values from three groups, mostly of simple oxides on GaN. A change of insulator within one group's values was 0.63 eV off, against 1.03 eV for predicting no change, but among the metal oxides alone it was hardly better than predicting no change. Barriers for electrons failed the same check (1.6 eV off, no better than no change), and oxynitrides, the interface's own dipole and the other properties are unchecked.", "properties": {"barrier for holes": {"bar": "missed, with an error in a change of 0.63 eV, where 0.5 was allowed and predicting no change gives 1.03", "least_change_taken_as_resolved": "0.65 eV"}}, "failed": {"barrier for electrons": "an error in a change of 1.63 eV, against a bar of 0.50 and 1.60 for predicting no change"}}, "known_limit": "Against 12 measured cases on GaN and SiC, ten of this method's conduction edges were within about 0.8 eV, as often high as low. MgO's was about 3 eV too low, and that of an oxide of Al and Ti 1.5 eV too high. So a change in the barrier for electrons between insulators was no better than predicting none.", "caveats": ["By our own rule, a cell is partly crystallised if its cations' strongest Bragg peak is over half a perfect crystal's. Glassy ones have 0.15 to 0.4 of it, and some lie between.", "The hybrid's gaps of these glasses can miss those of real films by about 2 eV either way. Silica's is 9.9 eV against a measured 8.9 (Afanas'ev and Stesmans, 2000), and MgO's barriers on GaN are 2.3 eV for holes and 0.1 for electrons, against a measured 1.2 and 2.8 (Supardan and colleagues, 2019)."], "quench_ps": 13.8, "partly_crystallised": false, "density_g_cm3": 6.838, "optical_permittivity_zz": 5.428, "gap_ev": {"r2scan": 2.944, "hse06": 3.734, "dielectric_dependent_pbe0": 3.969, "dielectric_dependent_pbe0_with_vibrations": 3.895}, "cations": {"Hf": {"anions_around": 5.933, "median_bond_angstrom": 2.117}, "Zr": {"anions_around": 6.087, "median_bond_angstrom": 2.142}}, "largest_force_left_ev_angstrom": 0.047, "structure_from_learned_potential": {"lattice_angstrom": [[11.225, 0.0, 0.0], [0.0, 11.225, 0.0], [0.0, 0.0, 11.225]], "sites_fractional": [["Hf", 0.276, 0.8724, 0.4037], ["O", 0.9925, 0.7997, 0.1839], ["O", 0.0783, 0.834, 0.9191], ["Hf", 0.8505, 0.8483, 0.7153], ["Zr", 0.0696, 0.7676, 0.5537], ["N", 0.4225, 0.7233, 0.0234], ["N", 0.8683, 0.7176, 0.8357], ["Zr", 0.5017, 0.5226, 0.0174], ["N", 0.8236, 0.6269, 0.2903], ["O", 0.5914, 0.6302, 0.8782], ["O", 0.2903, 0.705, 0.3561], ["O", 0.9501, 0.1172, 0.7046], ["O", 0.0159, 0.6102, 0.4646], ["N", 0.3844, 0.2269, 0.7015], ["Zr", 0.0665, 0.27, 0.3288], ["Hf", 0.4312, 0.8464, 0.6387], ["Zr", 0.986, 0.6119, 0.2032], ["O", 0.995, 0.4751, 0.7824], ["Hf", 0.5959, 0.5994, 0.6917], ["Zr", 0.524, 0.9547, 0.3136], ["O", 0.6342, 0.2067, 0.7239], ["Hf", 0.2426, 0.2495, 0.5884], ["Zr", 0.8837, 0.1806, 0.1018], ["O", 0.6779, 0.2842, 0.5051], ["N", 0.6662, 0.556, 0.0879], ["O", 0.1483, 0.3789, 0.9712], ["O", 0.6902, 0.8667, 0.3056], ["Zr", 0.4778, 0.6463, 0.4368], ["N", 0.7266, 0.7921, 0.0418], ["O", 0.229, 0.3183, 0.2661], ["O", 0.4601, 0.021, 0.6422], ["O", 0.8839, 0.2542, 0.2788], ["Zr", 0.993, 0.3301, 0.8955], ["Hf", 0.3394, 0.678, 0.1807], ["N", 0.8546, 0.7865, 0.5387], ["Zr", 0.9139, 0.8181, 0.0129], ["N", 0.8837, 0.0422, 0.415], ["N", 0.3856, 0.8742, 0.8239], ["Zr", 0.0182, 0.0415, 0.5534], ["Hf", 0.4039, 0.3527, 0.3036], ["O", 0.8373, 0.288, 0.7859], ["Hf", 0.0472, 0.4844, 0.5965], ["Zr", 0.5432, 0.2035, 0.0825], ["Zr", 0.7505, 0.9364, 0.4697], ["Zr", 0.0388, 0.6442, 0.8468], ["O", 0.2564, 0.8399, 0.5801], ["Hf", 0.684, 0.6962, 0.1976], ["N", 0.5646, 0.3501, 0.9884], ["N", 0.2281, 0.0223, 0.9506], ["Zr", 0.7421, 0.3688, 0.6601], ["Zr", 0.3516, 0.0662, 0.8081], ["Hf", 0.6986, 0.9782, 0.0565], ["Zr", 0.7708, 0.5856, 0.9426], ["N", 0.1255, 0.6353, 0.6739], ["O", 0.5362, 0.99, 0.1288], ["O", 0.3819, 0.2447, 0.465], ["O", 0.5695, 0.2897, 0.2665], ["N", 0.086, 0.1077, 0.2081], ["N", 0.0253, 0.8952, 0.6817], ["O", 0.4013, 0.4722, 0.8543], ["O", 0.1081, 0.3605, 0.4833], ["O", 0.0429, 0.4348, 0.2291], ["N", 0.9424, 0.6184, 0.0269], ["O", 0.6364, 0.9607, 0.8898], ["N", 0.6399, 0.6118, 0.5155], ["O", 0.5616, 0.4187, 0.6791], ["O", 0.8808, 0.9597, 0.8699], ["Zr", 0.5229, 0.1769, 0.5708], ["N", 0.465, 0.844, 0.4553], ["O", 0.171, 0.6161, 0.1454], ["Zr", 0.4953, 0.3142, 0.8211], ["O", 0.2224, 0.6487, 0.8869], ["O", 0.7104, 0.1332, 0.1787], ["O", 0.1825, 0.1031, 0.7104], ["O", 0.7487, 0.9884, 0.6499], ["O", 0.5915, 0.786, 0.715], ["O", 0.7457, 0.1417, 0.9728], ["O", 0.8792, 0.9863, 0.1133], ["O", 0.2103, 0.409, 0.6748], ["O", 0.344, 0.0072, 0.3038], ["O", 0.9962, 0.1538, 0.9438], ["O", 0.3749, 0.193, 0.1442], ["Hf", 0.2545, 0.0559, 0.1392], ["Zr", 0.7797, 0.1102, 0.7961], ["O", 0.5127, 0.6921, 0.263], ["N", 0.0911, 0.899, 0.4176], ["O", 0.747, 0.5208, 0.7613], ["N", 0.6094, 0.0706, 0.4233], ["Hf", 0.7136, 0.2092, 0.3457], ["O", 0.2596, 0.865, 0.1431], ["Zr", 0.2659, 0.8239, 0.9587], ["Hf", 0.198, 0.4379, 0.1274], ["Zr", 0.2876, 0.5598, 0.7422], ["Hf", 0.0642, 0.0169, 0.8355], ["N", 0.3764, 0.488, 0.1583], ["O", 0.4143, 0.6432, 0.6366], ["O", 0.4645, 0.1499, 0.9173], ["O", 0.1347, 0.1474, 0.4718], ["Hf", 0.5451, 0.8064, 0.8989], ["O", 0.4138, 0.4838, 0.4143], ["O", 0.8693, 0.4533, 0.5565], ["Zr", 0.992, 0.961, 0.2744], ["Zr", 0.8208, 0.6177, 0.4677], ["O", 0.8889, 0.3467, 0.0301]]}, "structure_after_r2scan": {"lattice_angstrom": [[11.162, -0.021, -0.036], [-0.021, 11.352, 0.257], [-0.036, 0.257, 11.105]], "sites_fractional": [["Hf", 0.2772, 0.8662, 0.3971], ["O", 0.9876, 0.8033, 0.1903], ["O", 0.0786, 0.8322, 0.9316], ["Hf", 0.8444, 0.8448, 0.7212], ["Zr", 0.0673, 0.7673, 0.5494], ["N", 0.4283, 0.7193, 0.0277], ["N", 0.8577, 0.7093, 0.8421], ["Zr", 0.5103, 0.521, 0.021], ["N", 0.8187, 0.6317, 0.2977], ["O", 0.6131, 0.6313, 0.8924], ["O", 0.2897, 0.6981, 0.3635], ["O", 0.9535, 0.092, 0.697], ["O", 0.0158, 0.6152, 0.4555], ["N", 0.3848, 0.2293, 0.7045], ["Zr", 0.0651, 0.2686, 0.3263], ["Hf", 0.4273, 0.8491, 0.6422], ["Zr", 0.9868, 0.6158, 0.2198], ["O", 0.9888, 0.4952, 0.7843], ["Hf", 0.5811, 0.5849, 0.716], ["Zr", 0.5241, 0.9601, 0.3161], ["O", 0.6378, 0.209, 0.7233], ["Hf", 0.238, 0.2481, 0.5936], ["Zr", 0.8839, 0.1876, 0.0878], ["O", 0.6808, 0.2845, 0.4953], ["N", 0.6743, 0.5488, 0.0985], ["O", 0.1528, 0.3849, 0.9657], ["O", 0.687, 0.8696, 0.3118], ["Zr", 0.4752, 0.642, 0.4511], ["N", 0.7158, 0.8083, 0.0517], ["O", 0.2256, 0.324, 0.2654], ["O", 0.4556, 0.0237, 0.6382], ["O", 0.8848, 0.2561, 0.2652], ["Zr", 0.0046, 0.3366, 0.8745], ["Hf", 0.3442, 0.6705, 0.1891], ["N", 0.8584, 0.7934, 0.5407], ["Zr", 0.9037, 0.8105, 0.0177], ["N", 0.8881, 0.0473, 0.4135], ["N", 0.3874, 0.8756, 0.829], ["Zr", 0.0282, 0.0323, 0.5473], ["Hf", 0.4007, 0.3553, 0.3059], ["O", 0.861, 0.2803, 0.7517], ["Hf", 0.0455, 0.4854, 0.59], ["Zr", 0.5338, 0.2063, 0.0878], ["Zr", 0.7514, 0.9399, 0.4695], ["Zr", 0.0423, 0.6696, 0.8277], ["O", 0.2541, 0.8411, 0.5779], ["Hf", 0.6796, 0.6929, 0.1979], ["N", 0.5656, 0.3526, 0.9881], ["N", 0.2291, 0.018, 0.9521], ["Zr", 0.7396, 0.3704, 0.6482], ["Zr", 0.3559, 0.065, 0.8111], ["Hf", 0.6949, 0.9891, 0.0513], ["Zr", 0.7892, 0.548, 0.9535], ["N", 0.1309, 0.631, 0.6641], ["O", 0.5334, 0.0036, 0.129], ["O", 0.3768, 0.2444, 0.4669], ["O", 0.5627, 0.2877, 0.2652], ["N", 0.0864, 0.1112, 0.2027], ["N", 0.028, 0.869, 0.6976], ["O", 0.435, 0.491, 0.8361], ["O", 0.103, 0.36, 0.484], ["O", 0.0381, 0.4369, 0.2269], ["N", 0.9376, 0.6241, 0.0419], ["O", 0.6343, 0.9653, 0.8837], ["N", 0.6381, 0.612, 0.5352], ["O", 0.5573, 0.4101, 0.6616], ["O", 0.8797, 0.9538, 0.8717], ["Zr", 0.5221, 0.18, 0.5685], ["N", 0.4632, 0.842, 0.4555], ["O", 0.1725, 0.6198, 0.1485], ["Zr", 0.5047, 0.3117, 0.8176], ["O", 0.2219, 0.6455, 0.8858], ["O", 0.7094, 0.1463, 0.1674], ["O", 0.1846, 0.0964, 0.7095], ["O", 0.742, 0.9858, 0.6497], ["O", 0.5822, 0.7761, 0.7199], ["O", 0.7541, 0.1468, 0.9583], ["O", 0.876, 0.9966, 0.1114], ["O", 0.195, 0.3981, 0.6892], ["O", 0.3434, 0.0107, 0.3056], ["O", 0.0, 0.158, 0.9323], ["O", 0.3635, 0.1976, 0.1423], ["Hf", 0.255, 0.0561, 0.1392], ["Zr", 0.787, 0.1079, 0.7854], ["O", 0.5149, 0.6814, 0.2725], ["N", 0.0924, 0.9031, 0.4153], ["O", 0.7332, 0.4935, 0.7768], ["N", 0.6114, 0.0744, 0.4218], ["Hf", 0.7155, 0.2111, 0.3387], ["O", 0.2702, 0.8606, 0.1528], ["Zr", 0.2705, 0.8217, 0.9659], ["Hf", 0.1923, 0.4458, 0.1241], ["Zr", 0.2809, 0.5516, 0.7476], ["Hf", 0.0652, 0.0098, 0.8403], ["N", 0.3746, 0.4867, 0.1569], ["O", 0.4047, 0.6403, 0.6384], ["O", 0.4669, 0.1518, 0.9209], ["O", 0.1359, 0.1502, 0.4698], ["Hf", 0.5564, 0.8026, 0.9045], ["O", 0.4162, 0.4819, 0.4149], ["O", 0.8679, 0.4641, 0.5559], ["Zr", 0.9873, 0.9654, 0.2688], ["Zr", 0.8122, 0.6274, 0.4755], ["O", 0.8858, 0.3603, 0.9999]]}, "run_times": ["r²SCAN and HSE06 on the channel's crystal in our DFT code (8 atoms): 8 s on 16 vCPUs (Intel Xeon).", "melt, quench and vibrations of the glass with PET-MAD, 6 runs (104 atoms): 1,977 to 2,547 s each on 4 vCPUs (AMD EPYC).", "r²SCAN relaxation of the glass in our DFT code, 6 runs (104 atoms): 116 to 1,051 s each on 16 vCPUs (AMD EPYC, Intel Xeon).", "levels of the glass in our DFT code, once with HSE06 and twice with dielectric-dependent PBE0, 6 runs (104 atoms): 361 to 613 s each on 16 vCPUs (AMD EPYC, Intel Xeon).", "melt and quench of the insulator on the channel with PET-MAD, 10 runs (274 atoms): 1,309 to 3,996 s each on 16 vCPUs (AMD EPYC).", "r²SCAN relaxation of the stack in our DFT code, 10 runs (370 atoms): 213 to 628 s each on 16 vCPUs (AMD EPYC, Intel Xeon)."]}